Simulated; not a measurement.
{"formula": "Cu2HgSiSe4", "space_group": "I-42m", "property": "lattice thermal conductivity", "of": {"temperature_K": 300}, "method": {"name": "the phonons' Boltzmann equation with three-phonon, four-phonon and isotope scattering, and wave-like tunnelling between branches, on forces from r²SCAN", "program": "The DFT code, phono3py 4.13 and FourPhonon 1.3, with our own scripts for the force constants", "known_error": "In our test of r²SCAN near 300 K on 7 crystals with such strongly damped phonons, it was typically a factor of 1.4 from the measured value, and mostly too low."}, "notes": ["The crystal is taken as perfectly ordered, and any mixing of its elements on one kind of site, as in a solid solution, would usually lower the conductivity, and greatly if their masses differ widely.", "The conductivity is a mean over directions, for the perfect lattice as it is at 0 K, whether or not that survives to this temperature.", "The force constants were fitted to the forces in 140 randomly displaced supercells, without the long-range forces of Born charges, for which the crystal's gap in r²SCAN is too narrow.", "The strongest bonds set the cubic forces' share, which says little of a loosely held atom.", "The carriers' medians are weighted by the heat that each mode carries, and that of the free path needn't be the product of the other two. These medians follow whichever modes still carry the heat, so more scattering can raise them.", "Branches are counted from the lowest at each wavevector.", "The phonons' mesh has 1,210 wavevectors, and a listed mode's share of the heat is that of all its equivalent wavevectors together. The modes nearest Γ also stand for the longer waves that the mesh misses, so their shares, and those of the lowest frequencies, depend on the mesh. The four-phonon rates are sampled at random, so the lifetime and share of a mode that is scattered mostly that way can be far off.", "Tunnelling between branches is in the conductivity, and is left out of the shares of the heat and of the medians.", "The grains' walls are taken to scatter every phonon. The values by axis within one grain have the bulk crystal's tunnelling.", "Wavevectors q are in the reciprocal axes of the conventional cell.", "The values leave out spin–orbit coupling.", "The remaining notes are on the crystal's structure and ground state.", "r²SCAN puts Cu's and Ag's filled d levels too high, so such a compound's gap is typically 0.6 to 1.1 eV too narrow, and can close."], "caution": "Some of these results are doubtful; see the notes after them.", "structure": {"cell": {"a": 5.754, "c": 10.88}, "sites": [["Cu", "4d", 0, 0.5, 0.25], ["Hg", "2a", 0, 0, 0], ["Si", "2b", 0, 0, 0.5], ["Se", "8i", 0.2211, 0.2211, 0.3674]], "relaxed_in": "r²SCAN", "starting_structure": "a calculated one from the Alexandria database"}, "values": {"conductivity_W_per_m_K": 1.4, "conductivity_by_axis_W_per_m_K": {"a": 1.5, "b": 1.5, "c": 1.1}, "isotopically_pure_conductivity_W_per_m_K": 1.4, "conductivity_in_100_nm_grains_W_per_m_K": 0.87, "conductivity_by_axis_within_one_100_nm_grain_W_per_m_K": {"a": 0.97, "b": 0.97, "c": 0.67}, "frequency_below_which_heat_is_carried_in_100_nm_grains_cm-1": {"50%": 35, "90%": 86}, "percent_of_heat_by_the_lowest_three_branches_in_100_nm_grains": 54, "lattice_thermal_diffusivity_mm2_per_s": 0.79, "isochoric_heat_capacity_MJ_per_m3_K": 1.73, "heat_carriers": {"median_free_path_nm": 53, "median_speed_km_per_s": 1.7, "median_lifetime_ps": 35, "percent_of_heat_capacity_that_carries_half_the_heat": 0.29}, "frequency_below_which_heat_is_carried_cm-1": {"50%": 22, "90%": 75}, "percent_of_heat_by_frequency_cm-1": {"0 to 20": 44, "20 to 30": 22, "30 to 40": 5, "40 to 50": 6, "50 to 60": 7, "60 to 70": 4, "70 to 80": 3, "80 to 90": 4, "90 to 100": 1, "over 100": 5}, "percent_of_heat_by_branch": {"1": 30, "2": 25, "3": 16, "4": 6, "5": 6, "6": 4, "7 to 24": 13}, "modes_that_carry_the_most_heat": [{"branch": 3, "at": "q = (1/11, 0, 0)", "equivalent_wavevectors": 4, "frequency_cm-1": 20, "speed_km_per_s": 3.6, "lifetime_ps": 52, "percent_of_heat": 7.1}, {"branch": 2, "at": "q = (1/11, 0, 0)", "equivalent_wavevectors": 4, "frequency_cm-1": 12, "speed_km_per_s": 2.3, "lifetime_ps": 120, "percent_of_heat": 6.5}, {"branch": 1, "at": "q = (1/11, 0, 0)", "equivalent_wavevectors": 4, "frequency_cm-1": 12, "speed_km_per_s": 2.1, "lifetime_ps": 100, "percent_of_heat": 4.8}, {"branch": 1, "at": "q = (1/11, 0, 1/5)", "equivalent_wavevectors": 8, "frequency_cm-1": 12, "speed_km_per_s": 1.5, "lifetime_ps": 110, "percent_of_heat": 4.7}, {"branch": 3, "at": "q = (0, 0, 1/5)", "equivalent_wavevectors": 2, "frequency_cm-1": 21, "speed_km_per_s": 3.2, "lifetime_ps": 60, "percent_of_heat": 3.9}, {"branch": 2, "at": "q = (1/11, 0, 1/5)", "equivalent_wavevectors": 8, "frequency_cm-1": 18, "speed_km_per_s": 2.0, "lifetime_ps": 45, "percent_of_heat": 3.6}, {"branch": 1, "at": "q = (1/11, 1/11, 1/5)", "equivalent_wavevectors": 8, "frequency_cm-1": 16, "speed_km_per_s": 1.6, "lifetime_ps": 82, "percent_of_heat": 3.4}, {"branch": 2, "at": "q = (1/11, 1/11, 0)", "equivalent_wavevectors": 4, "frequency_cm-1": 17, "speed_km_per_s": 2.1, "lifetime_ps": 69, "percent_of_heat": 2.6}], "heat_capacity_weighted_anharmonic_linewidth_percent_of_frequency": 4.1, "cubic_forces_at_classical_thermal_displacements_percent_of_harmonic": 22, "four_phonon_percent_of_heat_carrying_phonons_scattering": 26, "tunnelling_percent_of_conductivity": 7}, "ground_state": {"method": "r²SCAN", "program": "dft", "energy_above_hull_meV_per_atom": 0, "magnetic_order": "none"}, "notes_on_the_results": {"notes": ["The conductivity would be 39% higher without four-phonon scattering, and unchanged in the relaxation-time approximation.", "Our own correction for the longest sound waves, which phono3py's mesh samples poorly, gives 17% of the conductivity.", "Tunnelling isn't calculated again for the mean values without four-phonon scattering, with one isotope of each element and in grains, but is held at 0.10 W/(m K).", "By the fitted force constants, the lowest optical mode at Γ is 35 cm⁻¹, moving the atoms mostly perpendicular to c, with 46% of its kinetic energy on Hg, 28% on Se and 25% on Cu; and the lowest mode of the waves that double the cell, at the zone-boundary point q = (0, 0, 1), is 31 cm⁻¹, moving the atoms mostly perpendicular to c, with 78% of its kinetic energy on Hg and 18% on Se. Under 40 cm⁻¹ the fit can be off by tens of cm⁻¹, and can hide a weak instability.", "At 300 K its phonons are strongly damped. Heat then also shifts their frequencies, which is left out, and can change the value by a third or more.", "A separate calculation of its harmonic spectrum, by frozen waves, found no imaginary mode at its own wavevectors."]}, "run_times": {"this_property": ["Drawing of randomly displaced supercells: 1 s on 4 vCPUs (Intel Xeon).", "r²SCAN single point, 144 runs: from 17 s (24 atoms, 32 k-points) to 69 s (40 atoms, 60 k-points) on 16 vCPUs, summing to 77 min.", "phono3py and FourPhonon, phonon Boltzmann transport with three-phonon scattering and randomly sampled four-phonon processes, after a fit of force constants to given forces (8 atoms, 1,210 three-phonon q-points): 3.0 min on 16 vCPUs (Intel Xeon).", "Together these used 21 vCPU-hours."]}}